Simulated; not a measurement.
{"reaction": "ZrF4(PMe3) → ZrF4 + PMe3", "what": "Loss of PMe3 from tetrafluoro(trimethylphosphine)zirconium as a neutral molecule, in the gas", "ligands": {"PMe3": "trimethylphosphine"}, "about": "Each species is calculated as one uncharged molecule in vacuum, in its lowest form found, whatever its form in a real solid, liquid or vapour. Molecules are chosen to fill series, and some have never been made.", "series": ["Loss of PMe3 from MF4(PMe3) as a neutral molecule, in the gas", "Loss of L from ZrF4L as a neutral molecule, in the gas", "Loss of PMe3 from Zr(PMe3)Z4 as a neutral molecule, in the gas"], "method": {"program": "The DFT code, in Gaussian basis sets, with all electrons and scalar relativity (X2C).", "structures": "Shapes, conformers and spins were searched with the learned potential OrbMol-v2. The lowest few of each spin were then relaxed in PBE0-D3(BJ), which also gave the harmonic vibrations. That used x2c-TZVPPall on C and H, and the energies' basis on other atoms.", "energies": "Single points on those structures, each with a search for lower electronic states, in x2c-TZVPPall (quadruple zeta from K on) with added diffuse functions, and with no counterpoise correction. Open shells are unrestricted, and so is a singlet where that lowers it. Each species has the spin that is lowest in ωB97M-V, which is the main method. ωB97M(2) is a double hybrid.", "CCSD(T)": "On restricted Hartree–Fock orbitals, in x2c-TZVPPall, plus MP2's change on going to x2c-QZVPPall with added diffuse functions. Hf to Hg instead have cc-pwCVTZ-PP and cc-pwCVQZ-PP, with core potentials. The valence is correlated, with any shells just under it, and the rest is frozen. It isn't extrapolated to a complete basis.", "thermal_terms": "An ideal gas at 1 bar, of rigid rotors with PBE0-D3(BJ)'s unscaled harmonic vibrations. The entropy of modes under about 100 cm⁻¹ is damped by Grimme's formula. Only one conformer counts, so entropies and free energies of floppy molecules are rough. All the methods share these terms, and the spin–orbit shift.", "charges_and_bond_orders": "Intrinsic charges and spin populations come from the DFT code's own form of intrinsic atomic orbitals, and bond orders are Wiberg–Mayer indices in similar orbitals.", "spin_orbit_coupling": "Its shift is that of self-consistent two-component PBE0, in a triple-zeta basis with spin–orbit core potentials on heavy atoms. A light degenerate radical has its first-order lowering instead, and a free F, Cl or Br atom has its hydride's shift plus that lowering (an atom's from the DFT code's built-in PBE atom)."}, "check_against_measurements": "This reaction counts as unchecked, as the check had too few cases like it. On 25 measured binding enthalpies of neutral ligands (mostly CO on transition metals, and amines and ethers on group 13), ωB97M-V is off by a mean of 13 kJ/mol (12%), and misses the marks that were set beforehand.", "check_of_the_search": "Of 139 random reactions that were searched again, with 2.5 times the effort and other random starts, 0 of 263 species and 2 of 32 saddles came out over 4 kJ/mol lower. The largest fall in a barrier was 41 kJ/mol (13%). The reaction enthalpies moved by a mean of 0.1 kJ/mol (0.04%). That leaves out 1 whose repeat hadn't ended.", "products_less_reactants": {"enthalpy_at_298_K_kJ_per_mol": {"ωB97M-V": 78.0, "PBE0-D3(BJ)": 82.8, "r²SCAN-D4": 80.5, "ωB97M(2)": 80.4, "CCSD(T)": 80.7}, "agreement": "The 5 values agree on its sign. They span 5 kJ/mol, or 6% of ωB97M-V's.", "its_parts_kJ_per_mol": {"ωB97M-V electronic energy": 84.3, "spin–orbit shift": 0.0, "PBE0-D3(BJ) zero-point energy": -3.9, "heating to 298 K": -2.4}, "PBE0-D3(BJ)_entropy_at_298_K_J_per_mol_K": 141, "ωB97M-V_Gibbs_energy_at_1_bar_kJ_per_mol": {"298 K": 36, "500 K": 4, "700 K": -28}, "D3(BJ)_dispersion's_part_of_PBE0's_value_kJ_per_mol": 14.6}, "the_broken_bond_in_PBE0-D3(BJ)": {"ligand": "PMe3", "distances_Å": {"Zr–P": 2.873}, "bond_order": 0.35, "relaxed_force_constant_N_per_m": 61, "ligand's_intrinsic_charge_e": 0.23, "ligand's_Bader_charge_e": 0.14, "electronic_energy_to_part_the_unrelaxed_fragments_kJ_per_mol": 117, "their_relaxation_afterwards_kJ_per_mol": {"the rest": -22, "the ligand": -7}}, "ceilings_on_the_rate": {"method": "A rough ceiling, as no path was searched: the equilibrium constant, times the rate at which the two products would rejoin if every collision of hard spheres 5 Å across did so, and at most kT/h. A barrier to rejoining, a change of spin or the need to line up makes the real rate lower, perhaps by powers of ten. It's the forward rate alone, in the high-pressure limit, so a small molecule at a reactor's pressure can be far slower, and a surface far faster. The rates aren't checked against measurements, and an error of 10 kJ/mol changes one 8-fold at 300 °C. The methods share their entropies, whose error can be tenfold too, and isn't in the spread.", "200 °C": {"log10_of_the_rate_per_s": {"ωB97M-V": 8.8, "PBE0-D3(BJ)": 8.3, "r²SCAN-D4": 8.6, "ωB97M(2)": 8.6, "CCSD(T)": 8.5}, "spread_across_methods_in_powers_of_ten": 0.5, "in_ωB97M-V": {"set_by": "the products' parting", "ΔH_kJ_per_mol": 75, "log10_of_the_prefactor_of_exp(−ΔH/RT)_per_s": 17.1}}, "300 °C": {"log10_of_the_rate_per_s": {"ωB97M-V": 10.4, "PBE0-D3(BJ)": 10.0, "r²SCAN-D4": 10.2, "ωB97M(2)": 10.2, "CCSD(T)": 10.1}, "spread_across_methods_in_powers_of_ten": 0.4, "in_ωB97M-V": {"set_by": "the products' parting", "ΔH_kJ_per_mol": 74, "log10_of_the_prefactor_of_exp(−ΔH/RT)_per_s": 17.1}}, "400 °C": {"log10_of_the_rate_per_s": {"ωB97M-V": 11.5, "PBE0-D3(BJ)": 11.1, "r²SCAN-D4": 11.3, "ωB97M(2)": 11.3, "CCSD(T)": 11.3}, "spread_across_methods_in_powers_of_ten": 0.4, "in_ωB97M-V": {"set_by": "the products' parting", "ΔH_kJ_per_mol": 72, "log10_of_the_prefactor_of_exp(−ΔH/RT)_per_s": 17.1}}}, "species": [{"species": "ZrF4(PMe3)", "name": "tetrafluoro(trimethylphosphine)zirconium", "formula": "C3H9F4PZr", "spin": "singlet", "starts_relaxed": {"by the learned potential": 40, "by DFT, until clearly higher": 3}, "in_PBE0-D3(BJ)": {"bonds_to_the_centre": [{"ligand": "F", "count": 4, "distances_Å": {"Zr–F": 1.915}, "bond_order": 0.79, "relaxed_force_constant_N_per_m": 343, "ligand's_intrinsic_charge_e": -0.52}, {"ligand": "PMe3", "count": 1, "distances_Å": {"Zr–P": 2.873}, "bond_order": 0.35, "relaxed_force_constant_N_per_m": 61, "ligand's_intrinsic_charge_e": 0.23}], "angles_degrees": {"F–Zr–F": [100, 117], "F–Zr–P": [80, 180]}, "centre's_charge_e": {"intrinsic": 1.85, "Bader": 2.75}, "dipole_moment_D": 6.13, "highest_filled_level_eV": -7.76, "orbital_gap_eV": 7.09, "zero_point_energy_kJ_per_mol": 320.6, "entropy_at_298_K_J_per_mol_K": 496, "strongest_harmonic_infrared_bands_[cm⁻¹,km/mol]": [[209, 75], [620, 121], [641, 536], [965, 54], [980, 46]], "atoms_Å": "Zr 0.000 0.000 0.000; F 1.908 -0.113 0.116; F -0.961 -1.653 -0.113; F -0.419 0.514 1.794; F -0.722 1.492 -0.961; C 1.494 -2.363 -2.857; P 0.625 -0.772 -2.696; C 1.693 0.392 -3.599; C -0.819 -0.962 -3.786; H 2.433 -2.315 -2.304; H 1.702 -2.604 -3.901; H 0.881 -3.151 -2.420; H 1.892 0.050 -4.616; H 1.206 1.368 -3.635; H 2.636 0.502 -3.063; H -0.527 -1.255 -4.796; H -1.485 -1.719 -3.369; H -1.362 -0.017 -3.827"}}, {"species": "ZrF4", "name": "zirconium tetrafluoride", "formula": "F4Zr", "spin": "singlet", "starts_relaxed": {"by the learned potential": 16, "by DFT, until clearly higher": 3}, "in_PBE0-D3(BJ)": {"bonds_to_the_centre": [{"ligand": "F", "count": 4, "distances_Å": {"Zr–F": 1.891}, "bond_order": 0.84, "relaxed_force_constant_N_per_m": 410, "ligand's_intrinsic_charge_e": -0.49}], "angles_degrees": {"F–Zr–F": [109, 110]}, "centre's_charge_e": {"intrinsic": 1.98, "Bader": 2.78}, "dipole_moment_D": 0.0, "highest_filled_level_eV": -12.21, "orbital_gap_eV": 11.0, "zero_point_energy_kJ_per_mol": 21.3, "entropy_at_298_K_J_per_mol_K": 322, "strongest_harmonic_infrared_bands_[cm⁻¹,km/mol]": [[173, 78], [680, 639]], "atoms_Å": "Zr 0.000 0.000 0.000; F -0.240 1.356 -1.296; F 0.973 0.693 1.466; F 0.957 -1.440 -0.766; F -1.689 -0.608 0.596"}}, {"species": "PMe3", "name": "trimethylphosphine", "formula": "C3H9P", "smiles": "CP(C)C", "spin": "singlet"}], "run_times": ["search over shapes, conformers and spins, with the learned potential OrbMol-v2, 3 runs (5 to 18 atoms): 16 to 138 s each on 4 vCPUs (AMD EPYC).", "PBE0-D3(BJ) relaxations and vibrations, in the DFT code (18 atoms): 475 s on 8 vCPUs (AMD EPYC).", "single points in four functionals, with PBE0's charges and bond orders, in the DFT code (18 atoms): 144 s on 8 vCPUs (AMD EPYC).", "PBE0-D3(BJ) relaxations and vibrations, in the DFT code, 2 runs (5 to 13 atoms): 23 to 250 s each on 4 vCPUs (AMD EPYC).", "single points in four functionals, with PBE0's charges and bond orders, in the DFT code, 2 runs (5 to 13 atoms): 56 to 74 s each on 4 vCPUs (AMD EPYC).", "PBE0 single points without and with spin–orbit coupling, in the DFT code (18 atoms): 21 s on 8 vCPUs (AMD EPYC).", "CCSD(T) in a triple-zeta basis, and MP2 in a quadruple-zeta one, in the DFT code (18 atoms): 528 s on 32 vCPUs (AMD EPYC).", "PBE0 single points without and with spin–orbit coupling, in the DFT code, 2 runs (5 to 13 atoms): 5 to 10 s each on 4 vCPUs (AMD EPYC).", "CCSD(T) in a triple-zeta basis, and MP2 in a quadruple-zeta one, in the DFT code (5 atoms): 29 s on 8 vCPUs (AMD EPYC).", "CCSD(T) in a triple-zeta basis, and MP2 in a quadruple-zeta one, in the DFT code (13 atoms): 18 s on 16 vCPUs (AMD EPYC).", "PBE0-D3(BJ) single points of the two unrelaxed fragments, in the DFT code (5 atoms): 12 s on 4 vCPUs (AMD EPYC)."]}